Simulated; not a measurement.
{"film": "amorphous In–Ga oxide (In:Ga = 1:1)", "defect": "one added O", "series": "Added O atoms in amorphous In–Ga oxide (In:Ga = 1:1), from site to site", "method": "Plane-wave PAW DFT in our DFT code, at the one k-point (¼, ¼, ¼) and at the film's own fixed lattice. r²SCAN found the structures, with the middle of a smooth cutoff at 330 eV in the searches and then at 540 eV. HSE06, DD-PBE0 and HISS are single points at those structures, at 510 eV. DD-PBE0 has 1/ε∞ = 0.275 of exact exchange, by the film's calculated ε∞, and HISS is a double range-separated hybrid. An even number of electrons was relaxed without spin, and then tested for a lower magnetic state in r²SCAN, but in the hybrids only at a peroxide's saddles with a narrow gap. \"HSE06, relaxed\" is no single point, but has each structure converged again in HSE06. At each charge DFT relaxed starting structures about the site. Where a first round of those gave a form of the wanted sort, with an even number of electrons, a learned potential proposed more. The lowest form of that sort was taken, which needn't be the lowest in the cell. Where hops were searched, it then settled, step by step, into any lower minimum that it reaches with its charge kept, either over less than 0.2 eV or, if that minimum is no hop away, by a way no higher than its lowest hop. The film wasn't annealed about it. At −2 the added O is an oxide ion like the rest, and is taken to be the one that is left over when all O are matched to the perfect film's sites by the least movement. At 0 two O are bonded, as a peroxide. The first starts lay within about 3.5 Å of the chosen O, and were followed wherever they relaxed to. The charge −1, which has one hole within 4.2 Å of the added O, was searched from their forms. A single hole counts as trapped if two atoms have at least 0.45 of its spin in r²SCAN, by Hirshfeld's moments. r²SCAN tends to spread a hole, and to distort the film too little about it. It may find none where a hybrid would, and the hybrids' single points may bind one too weakly. That, or a missed form, would make the correlation energy U too low. So a hole was also relaxed in HSE06 directly, with the metals pushed back from one O near the defect, and the spin set there. It began from r²SCAN's lowest minimum, or from the form with no hole, and r²SCAN's starts may include its result. In \"HSE06, relaxed\", levels and comparisons between sites take the lower of the two forms, unless that hole went over 4.2 Å away. Where it's over 0.1 eV the lower, those comparisons leave out the other methods' values that involve this charge, as a film's means always do. They leave out those values in every method where HSE06's hole didn't stay at the defect, and r²SCAN's lies over 0.2 eV above one that spread or went elsewhere. A formation energy has the Fermi level at the same method's conduction edge, counts O from ½O₂ at rest, and has Kumagai and Oba's correction for a charge's images. A level (q/q′) is the Fermi level at which those charges' lowest forms tie. Unless they say otherwise, levels are counted from the same method's conduction edge in the perfect cell, with its atoms at rest, so a positive one is in the band. The valence edge is that cell's highest filled level, and a level under it means that the holes would rather be in the band. Two charges' forms may lie at different places, and what is calculated from both then includes the energy of that move. The edges are from a 2×2×2 mesh through Γ. Electrons that spread over more than a quarter of the atoms are the band's, and give no value. Atoms' charges and spins, lengths and harmonic wavenumbers are r²SCAN's, the last with all but the defect's own atoms held. A free energy adds the ideal gases, those atoms' modes and an O₂'s spin states, less the chosen O's three modes for each O of the film that those atoms include or replace, and no other change in the film's vibrations or edges. To see whether the glass itself had relaxed, each of r²SCAN's forms was undone and relaxed, which can miss a gain. A form one hop away wasn't, and may include one. It's the end of a hop that was recorded, and others may end lower. In, Ga and Zn count as bonded to O, F or N within 2.65, 2.35 and 2.5 Å, and to Cl within 0.35 more. Two anions are bonded within 2.1 Å, or 2.3 with Cl. A metal's count of O leaves out an added O₂. Its bond to O is broken or made if it passes that length by 0.15 Å on both sides. Coordinates are in Å from the middle of the defect's anions, or from the O that has most of a lone hole, as are a form's distances to the chosen site and to other forms. The film's change leaves out any atom that is added or taken out, with its bonds.", "film's_making": "The film is modelled by 8 cubic, periodic and stoichiometric cells of 180 atoms, with no surface and no hydrogen of their own. A learned potential cooled each from a melt, at 10 K/ps from 1,900 to 700 K, at no pressure. r²SCAN relaxed the cells to zero pressure, though a cube keeps a shear stress of about 1 GPa, and aged them: it put a vacancy (neutral, and +2) or a proton at each O, or a hydride beside each metal atom, relaxed, undid that and relaxed again, and kept any form that was over 0.04 eV lower with no O–O or metal–metal bond. A wider search can still find lower ones. A sputtered or ALD film isn't made so, and its structure may differ.", "known_errors": "At 30 sites of ten such defects in three compositions, r²SCAN's search was repeated with up to twice the starts and other random shakes. Of their 55 forms, 51 kept their energy within 0.05 eV. The other four differed by 0.3 to 0.5 eV (20 to 35% of r²SCAN's mean gap), two each way, so a search can miss a lower form. In cells four times as large, relaxed again in r²SCAN at the lower cutoff and with no new search, 55 formation energies moved by 0.13 eV, and 39 levels by 0.12 (root mean squares; both about 9% of that gap). Those of charged added O, of two holes and of two trapped electrons moved by up to 0.5. At the same structures, 16 r²SCAN levels differed in VASP by 0.04 eV, and 47 formation energies by 0.08 (root mean squares; 3 and 6% of that gap). From each method's conduction edge, 27 two-electron levels of added O, and of N, F or Cl in an O's place, lay on average 0.60 eV higher in r²SCAN than in the RPA with G₀W₀'s edge, and 0.42 higher in HSE06 (20 and 14% of G₀W₀'s gap). DD-PBE0's and HISS's differed from the RPA's by 2 and 4% of it (root mean squares).", "lab_check": "No energy or level of this defect in an amorphous film was compared with a measurement, so those and their trends with composition are unchecked. We found no sound measured energy of a peroxide of In, Ga or Zn. In crystals, the enthalpies of making Li₂O₂, SrO₂ and BaO₂ from their metals' oxides and O₂ were compared with measured ones, at 298 K and with r²SCAN's harmonic modes. HSE06's were too high by 0.29 eV for each added O (a root mean square; 49% of their size), which misses our bar of 0.2 eV, DD-PBE0's by 49%, HISS's by 41% and r²SCAN's by 27%. HSE06's changes between metals were off by 17% of the measured changes, within our bar of 50%. HSE06's gap of amorphous InGaZnO₄ is 21% under measured ones, and DD-PBE0's and HISS's are 8 to 9% over.", "cell": {"atoms": "In36 Ga36 O108", "side_Å": 13.21, "film's_density_g/cm³": 6.02}, "site": "cell 5, site 122, an O that was chosen at random, apart from its cell's others", "cell's_gap_eV": {"r²SCAN": 1.53, "HSE06": 2.55, "DD-PBE0": 3.49, "HISS": 3.51, "HSE06, relaxed": 2.64}, "calculated_static_permittivity_in_the_correction": 12.9, "charges": [{"charge": "0", "starting_structures": "48", "it_is": "a peroxide ion", "bonds": ["O–O at 1.448 Å"], "its_anions": [{"atom": "O", "its_metals_(and_how_many_O_each_has)": "Ga at 1.91 Å (5 O), In at 2.38 Å (6 O)", "Bader_charge_e": -0.69}, {"atom": "O", "its_metals_(and_how_many_O_each_has)": "In at 2.12 Å (6 O), In at 2.13 Å (6 O)", "Bader_charge_e": -0.71}], "from_the_chosen_site_Å": 2.73, "film's_change": {"furthest_move": "O by 0.62 Å", "move_over_0.5_Å": "2 O and 1 In", "bonds_broken": "1 In–O and 1 Ga–O", "bonds_made": "2 In–O"}, "atoms_within_3.5_Å_xyz": "O 0.26 -0.65 -0.20; O -0.26 0.65 0.20; Ga -1.02 -1.57 -1.27; In -0.88 1.65 -1.56; In -1.21 0.73 2.09; O 1.07 1.19 -2.19; O -2.35 -1.38 0.05; O -0.47 -1.13 2.47; O -1.79 -0.20 -2.33; In 2.01 -2.13 0.42; O 2.43 1.75 0.69; O 0.19 -3.04 -0.37; O 2.82 -0.97 -1.17; O 0.59 2.05 2.47; Ga 1.06 3.01 0.84; O -0.30 3.32 -0.35; In 2.95 1.15 -1.22; In -1.67 -2.53 1.59; Ga 2.47 0.87 2.27", "its_own_atoms'_wavenumbers_cm⁻¹": [934, 581, 507, 348, 271, 254], "highest_filled_Kohn–Sham_level,_where_it's_over_the_valence_edge_and_lies_at_the_defect,_from_the_conduction_edge_eV": {"r²SCAN": -0.9, "HSE06": -2.04, "DD-PBE0": -3.0, "HISS": -3.09, "HSE06, relaxed": -1.94}, "formation_energy_eV": {"r²SCAN": 0.91, "HSE06": 1.03, "DD-PBE0": 1.01, "HISS": 0.93, "HSE06, relaxed": 1.01}, "to_add_for_a_free_energy_eV": {"against": "0.2 bar of O₂"}}, {"charge": "−1", "starting_structures": "9", "its_anions": [{"atom": "O", "its_metals_(and_how_many_O_each_has)": "Ga at 1.91 Å (5 O), Ga at 1.92 Å (6 O), In at 2.46 Å (6 O)", "Bader_charge_e": -1.0, "spin": 0.53}], "atoms_with_at_least_0.1_of_the_hole's_spin": [{"atom": "O", "its_metals_(and_how_many_O_each_has)": "Ga at 1.91 Å (5 O), Ga at 1.92 Å (6 O), In at 2.46 Å (6 O)", "Bader_charge_e": -1.0, "spin": 0.53, "is_the_defect's_own_atom": true}, {"atom": "O", "its_metals_(and_how_many_O_each_has)": "In at 2.05 Å (6 O), In at 2.15 Å (6 O), In at 2.17 Å (6 O)", "Bader_charge_e": -1.08, "spin": 0.38, "from_the_first_Å": 2.25, "is_the_defect's_own_atom": false}], "from_the_chosen_site_Å": 3.0, "film's_change": {"furthest_move": "O by 0.68 Å", "move_over_0.5_Å": "1 O and 1 In", "bonds_broken": "1 In–O", "bonds_made": "1 In–O"}, "atoms_within_3.5_Å_xyz": "O 0.00 0.00 0.00; Ga 1.78 -0.67 -0.23; Ga -1.43 -0.45 1.19; O 0.64 2.11 0.44; In 0.33 1.86 -1.57; O 1.61 0.19 -2.01; O -1.56 -2.13 0.02; O -2.56 0.75 0.00; O 2.37 -0.20 1.46; O -0.99 1.01 2.43; O 1.41 -2.50 -0.16; O -1.21 0.87 -2.52; O -0.26 -1.95 2.27; In -1.41 2.46 1.05; Ga -0.13 -3.14 0.68; In 0.00 -0.69 -3.29; In 2.55 1.89 1.40", "formation_energy_eV": {"r²SCAN": 0.45, "HSE06": 0.71, "DD-PBE0": 0.33, "HISS": 0.45, "HSE06, relaxed": 0.66}, "of_which_the_images'_correction_in_r²SCAN_eV": 0.1, "the_hole_as_it_relaxed_in_HSE06_directly,_with_that_method's_lengths_and_spins": {"its_anions": [{"atom": "O", "its_metals_(and_how_many_O_each_has)": "Ga at 1.91 Å (5 O), Ga at 1.92 Å (6 O), In at 2.48 Å (6 O)", "spin": 0.58}], "atoms_with_at_least_0.1_of_the_hole's_spin": [{"atom": "O", "its_metals_(and_how_many_O_each_has)": "Ga at 1.91 Å (5 O), Ga at 1.92 Å (6 O), In at 2.48 Å (6 O)", "spin": 0.58, "is_the_defect's_own_atom": true}, {"atom": "O", "its_metals_(and_how_many_O_each_has)": "In at 2.04 Å (6 O), In at 2.14 Å (6 O), In at 2.16 Å (6 O)", "spin": 0.35, "from_the_first_Å": 2.22, "is_the_defect's_own_atom": false}], "from_the_chosen_site_Å": 2.97, "from_the_other_charges'_forms_Å": {"0": 2.7, "−2": 6.9}, "film's_change": {"furthest_move": "O by 0.65 Å", "move_over_0.5_Å": "1 O and 1 In", "bonds_broken": "2 In–O", "bonds_made": "1 In–O and 1 Ga–O"}, "formation_energy_eV": {"HSE06, relaxed": 0.66}}}, {"charge": "−2", "starting_structures": "39", "it_is": "an oxide ion", "its_anions": [{"atom": "O", "its_metals_(and_how_many_O_each_has)": "Ga at 1.93 Å (5 O), Ga at 2.05 Å (6 O), In at 2.23 Å (5 O), In at 2.23 Å (6 O)", "Bader_charge_e": -1.33}], "from_the_chosen_site_Å": 6.2, "film's_change": {"furthest_move": "O by 1.14 Å", "move_over_0.5_Å": "4 O", "bonds_broken": "2 In–O", "bonds_made": "1 In–O and 1 Ga–O"}, "atoms_within_3.5_Å_xyz": "O 0.00 0.00 0.00; Ga 0.94 -0.78 -1.49; Ga 1.63 0.94 0.80; In -1.93 -0.94 0.59; In -0.95 1.71 -1.06; O 2.39 0.28 -1.00; O -2.35 1.10 0.36; O 0.10 0.60 -2.56; O 1.13 -2.43 -0.54; O 0.43 1.72 2.15; O 1.23 2.56 -0.41; O -0.81 -1.83 2.15; O 1.96 -0.52 2.12; In 0.08 -0.09 3.28; O -2.43 -1.86 -1.24; In 2.00 -2.43 1.28", "its_own_atoms'_wavenumbers_cm⁻¹": [569, 422, 413], "highest_filled_Kohn–Sham_level,_where_it's_over_the_valence_edge_and_lies_at_the_defect,_from_the_conduction_edge_eV": {"r²SCAN": -1.1, "HSE06": -2.13, "DD-PBE0": -3.06, "HISS": -3.09, "HSE06, relaxed": -2.14}, "formation_energy_eV": {"r²SCAN": -0.3, "HSE06": -0.38, "DD-PBE0": -1.18, "HISS": -1.21, "HSE06, relaxed": -0.45}, "of_which_the_images'_correction_in_r²SCAN_eV": 0.36, "to_add_for_a_free_energy_eV": {"against": "0.2 bar of O₂"}}], "between_the_charges'_forms_in_r²SCAN_Å": {"0 and −1": 2.7, "0 and −2": 6.7, "−1 and −2": 6.9}, "levels_from_the_conduction_edge_eV": {"(0/−2)": {"r²SCAN": -0.6, "HSE06": -0.7, "DD-PBE0": -1.1, "HISS": -1.07, "HSE06, relaxed": -0.73}, "(0/−1)": {"r²SCAN": -0.46, "HSE06": -0.31, "DD-PBE0": -0.68, "HISS": -0.47, "HSE06, relaxed": -0.34}, "(−1/−2)": {"r²SCAN": -0.75, "HSE06": -1.1, "DD-PBE0": -1.52, "HISS": -1.67, "HSE06, relaxed": -1.12}}, "those_levels_over_the_valence_edge_eV": {"(0/−2)": {"r²SCAN": 0.93, "HSE06": 1.85, "DD-PBE0": 2.39, "HISS": 2.44, "HSE06, relaxed": 1.91}, "(0/−1)": {"r²SCAN": 1.07, "HSE06": 2.24, "DD-PBE0": 2.81, "HISS": 3.03, "HSE06, relaxed": 2.3}, "(−1/−2)": {"r²SCAN": 0.79, "HSE06": 1.46, "DD-PBE0": 1.97, "HISS": 1.84, "HSE06, relaxed": 1.53}}, "correlation_energy_U,_the_second_electron's_level_less_the_first's_eV": {"r²SCAN": -0.29, "HSE06": -0.78, "DD-PBE0": -0.84, "HISS": -1.19, "HSE06, relaxed": -0.77}, "stablest_of_these_charges_at_the_conduction_edge,_before_any_hop": {"r²SCAN": "−2", "HSE06": "−2", "DD-PBE0": "−2", "HISS": "−2", "HSE06, relaxed": "−2"}, "those_methods_agree_on_it": true, "notes": ["At charge 0, this is the form into which it settled while its hops were searched, 0.03 eV under the first search's lowest in r²SCAN."], "note_on_the_runs": "A run of rough relaxations has up to four, with the time of all and the steps of the longest.", "run_times": ["rough r²SCAN relaxations of a search, in our DFT code, 39 runs (180 to 181 atoms): 238 to 2,013 s each on 4 vCPUs (AMD EPYC, Intel Xeon).", "relaxations with a learned potential, and not DFT, 2 runs (181 atoms): 8 to 9 s each on one shared H100.", "r²SCAN relaxation and single point, in our DFT code, 8 runs (180 to 181 atoms): 188 to 1,219 s each on 8 vCPUs (AMD EPYC, Intel Xeon).", "single points in HSE06, DD-PBE0, HISS, with the search for lower states, in our DFT code, 4 runs (181 atoms): 43 to 168 s each on one H100.", "HSE06 relaxation and single point, in our DFT code, 4 runs (181 atoms): 30 to 71 s each on one H100.", "r²SCAN force constants by finite differences, in our DFT code, 4 runs (180 to 181 atoms): 279 to 458 s each on 8 vCPUs (AMD EPYC).", "the molecule O₂ in each method, in our DFT code (2 atoms): 256 s on 8 vCPUs (AMD EPYC).", "HSE06 relaxation and single point, in our DFT code, 3 runs (181 atoms): 902 to 4,455 s each on 16 vCPUs (AMD EPYC, Intel Xeon).", "single points in HSE06, DD-PBE0, HISS, with the search for lower states, in our DFT code (181 atoms): 1,744 s on 16 vCPUs (Intel Xeon).", "rough r²SCAN relaxations of a search, in our DFT code (180 atoms): 52 s on 8 vCPUs (AMD EPYC).", "single points in HSE06, DD-PBE0, HISS, with the search for lower states, in our DFT code (180 atoms): 41 s on one H200.", "HSE06 relaxation and single point, in our DFT code (180 atoms): 33 s on one H200.", "single points in r²SCAN, HSE06, DD-PBE0, HISS, with the search for lower states, in our DFT code (180 atoms): 144 s on one H200.", "single points in HSE06, with the search for lower states, in our DFT code (180 atoms): 40 s on one H200."]}